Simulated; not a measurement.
{"formula": "YAlTeO6", "space_group": "P-31c", "property": "point defect", "of": {"defect": "O vacancy"}, "method": {"name": "r²SCAN supercell at one k-point, searched from several starting structures in PBEsol, corrected for its size, and set against HSE06's band edges", "program": "VASP 6.6.1, with our DFT code for the band edges and the permittivity, and pydefect 0.10.1 for the correction", "known_error": "Seven anion vacancies' levels were 0.6 eV from measured ones on average; formation energies were 0.5 eV off for Schottky and Frenkel pairs, nearly all in halides, and a like calculation of neutral oxygen vacancies was 0.8 eV off."}, "notes": ["Charges from +2 to 0 were calculated, in a supercell of 72 atoms whose images lie 9.8 Å apart. There, at one mean-value k-point, away from Γ, VASP relaxed six defect structures with PBEsol, and then, with r²SCAN, the best at each charge that the defect held. A relaxation stops, often at its first step in the second functional, once it is predicted to gain under 4 meV more in the first or 8 meV in the second, and that gain is counted. One that runs out of steps may have up to 50 meV left. The size correction (after Kumagai and Oba) uses a static permittivity of 11.0 to 12.0 by axis.", "The remaining notes are on the crystal's structure and ground state.", "The gap in r²SCAN is typically 20 to 30% too narrow, by our tests."], "caution": "Some of these results are doubtful; see the notes after them.", "structure": {"cell": {"a": 5.017, "c": 9.79}, "sites": [["Y", "2b", 0, 0, 0], ["Al", "2c", "1/3", "2/3", 0.25], ["Te", "2d", "2/3", "1/3", 0.25], ["O", "12i", 0.002, 0.3666, 0.1421]], "relaxed_in": "r²SCAN", "starting_structure": "a calculated one from the Alexandria database"}, "values": {"host_band_gap_eV": 5.64, "stable_charges": [2, 1, 0], "further_charges_may_be_stable": true, "transition_levels": [{"charges": "+2/+1", "above_valence_band_eV": 2.2, "below_conduction_band_eV": 3.44}, {"charges": "+1/0", "above_valence_band_eV": 2.43, "below_conduction_band_eV": 3.21}], "formation_energy_with_fermi_level_at_valence_band_top_eV": {"+2": -2.54, "+1": -0.34, "0": 2.09}, "formation_energy_with_fermi_level_in_mid_gap_eV": 2.09, "growth_for_these_energies": {"favours_the_defect": "most", "chemical_potentials_from_elements_at_0_K_eV": {"O": -1.58}, "in_equilibrium_with": ["solid Al₂O₃ from the Materials Project", "solid Y₃Al₅O₁₂ from the Materials Project", "solid Y₂Te₄O₁₁ from the Materials Project"]}, "opposite_growth": {"chemical_potentials_from_elements_at_0_K_eV": {"O": -1.1}, "in_equilibrium_with": ["O₂ gas at 1000 K and 1 bar"], "adds_to_formation_energy_eV": 0.48}, "unpaired_electrons": {"+2": 0, "+1": 1, "0": 0}, "capture_of_a_carrier": {"charge_before": 1, "captures": "electron", "zero_phonon_line_eV": 3.21, "relaxation_energy_eV": 1.34, "mean_phonon_energy_meV": 65, "huang_rhys_factor": 20.7, "classical_barrier_to_nonradiative_capture_eV": 0.65, "emission_peak_if_radiative_eV": 1.87, "emission_width_at_300_K_eV": 0.75}}, "ground_state": {"method": "r²SCAN", "program": "our DFT code", "energy_above_hull_meV_per_atom": 0, "magnetic_order": "none"}, "notes_on_the_results": {"notes": ["Aligned by the mean electrostatic potential, HSE06's valence-band top lies 0.85 eV below r²SCAN's, and its conduction-band bottom 0.34 eV above r²SCAN's, whose gap is 4.44 eV with the supercell's settings. These values leave out spin–orbit coupling, which hardly changes the ground state's gap. Unless it is said below, a deep level stays put while those edges move, so its depth changes by that edge's shift.", "At a charge of +2, its nearest Al (at first 1.91 Å away) moves about 0.25 Å outwards, its nearest Te (at first 1.92 Å away) moves about 0.25 Å outwards, and its nearest Y (at first 2.30 Å away) moves about 0.25 Å outwards. At a charge of +1, with one unpaired electron and 89% of the atoms' spin on one Te and four O, its nearest Al (at first 1.91 Å away) moves about 0.3 Å outwards, its nearest Te (at first 1.92 Å away) moves about 0.05 Å inwards, and its nearest Y (at first 2.30 Å away) moves about 0.3 Å outwards. At a charge of 0, its nearest Al (at first 1.91 Å away) moves about 0.25 Å outwards, its nearest Te (at first 1.92 Å away) moves about 0.25 Å inwards, and its nearest Y (at first 2.30 Å away) moves about 0.25 Å outwards.", "At a charge of +1 the defect can capture an electron from the conduction-band bottom, which frees 3.21 eV. The atoms then move, by 3.0 amu^½ Å in mass-weighted distance, and give 1.34 eV to phonons, so the emission peaks at 1.87 eV. Of that relaxation, 0.41 eV is the correction for the cell's size, mostly for the ions' polarisation beyond it. The motion and its forces are only those within the cell. By the forces that set off that motion, the phonons' mean energy is 65 meV, and so the Huang–Rhys factor is 21. That makes the band 0.70 eV wide at half its height in the cold, and 0.75 eV at 300 K. The two states' parabolas cross 0.65 eV up, which is the classical barrier to capture without light. Any error in HSE06's gap passes into these energies. Stiff modes rule the phonons' mean energy, so the Huang–Rhys factor is a lower bound. The electron is taken from its band's edge, though by this method it first traps itself in this crystal, by 1.05 eV, which would lower the zero-phonon line by as much. In our tests in GaN, this method's emission peaks were 0.15 to 0.9 eV too low.", "No run was made at a negative charge, since the search stops where PBEsol shows no level of the defect's own for more electrons, so such a state isn't ruled out.", "O₂ is taken as no richer than at 1000 K and 1 bar, and all else is at 0 K. With the Fermi level less than 1.27 eV above the valence-band top its energy is below zero, so it would form until it had pushed the Fermi level back.", "The charge +1 is stable by only 0.11 eV, which is within this method's error, so it may not be stable at all. HSE06 often makes so wide a gap too narrow, by a few tenths of an eV or, in the widest, by over 2 eV, so levels may lie further from one edge or both than is given, and one just inside the true gap may be missed. The edges' error also passes into the formation energies of charged states, and of those with a shallow or localised carrier."]}, "run_times": {"this_property": ["Our DFT code, r²SCAN single point (18 atoms, 48 k-points): 6 s on 4 vCPUs (Intel Xeon 6975P-C).", "Our DFT code, HSE06 single point with band energies (18 atoms, 32 k-points, bands at 1 k-point): 27 s on 16 vCPUs (AMD EPYC).", "Our DFT code, r²SCAN single point with band energies (18 atoms, 108 k-points, bands at 4 k-points): 12 s on 4 vCPUs (Intel Xeon 6975P-C).", "Our DFT code, r²SCAN DFPT Γ-point phonons, permittivity and Born charges with their ground state (18 atoms, 48 k-points, further k-points of its own for the field's response): 51 s on 4 vCPUs (AMD EPYC 9R45).", "pydefect, finite-size charge corrections, 7 runs: 2 to 3 s each on 4 vCPUs, summing to 17 s.", "Its runs, timed or not, include those on the perfect crystal, and any on an element, but not those behind its hull of competing phases."]}}